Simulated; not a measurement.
{"material": "amorphous SiO₂/largely crystalline HfO₂ with an oxide layer of 75% V and 25% Sn", "family": "dipole layers between amorphous silica and largely crystalline hafnia", "design": {"dopant": "Sn", "codopant": "V", "share": 75}, "added_cations_1e14_per_cm2": {"Sn": 1.81, "V": 5.44}, "method": "Learned potentials made this structure. NEP89 quenched the two films, and PET-MAD relaxed them, and then, with every mass set to 25 u, melted the middle of the stack at 5000 K, held it at 3200 K for 4.5 ps, cooled it to 1400 K in 9 ps and then to 100 K, and relaxed it. r²SCAN at 500 eV (PAW, Γ point, dipole correction) then relaxed it for up to 12 steps, towards 0.12 eV/Å. Atoms tagged 0 stayed where the potentials put them, and those tagged 2 moved as one body. The undoped stacks' and crystalline oxides' values were calculated beforehand in the DFT code, with the same PAW files. A threshold shift is the vacuum step of a blank, which is the same stack with a layer of HfO₂, less this stack's.", "check_against_measurements": "This method missed its check: for six elements, differences between mean shifts were 0.32 V off, where 0.25 was allowed and predicting no change gives 0.44. That supports a large change's direction, and not its size. The other quantities are unchecked. No measured shift was compared for Sn. No measured shift was compared for V.", "limits": "There is no silicon channel, gate metal or fixed charge, and the layer was put at the interface by hand. The potentials have no explicit long-range electrostatics. PET-MAD's energies favour large dipoles more than r²SCAN's do, so it probably exaggerates differences between layers. The slab's free faces can set its gap. The melt's height is fixed by an assumed volume for each oxide, which the added thickness mostly repeats.", "note": "This is one small glass. Its step scatters from glass to glass by 0.6 to 1.2 V, depending on the layer, so only the mean of many is a prediction. A state's shares are as the DFT code divides it among the atoms, and another division would give other shares.", "zero_of_the_shifts": "The blank only adds HfO₂ to HfO₂, which should shift nothing, yet its vacuum step lies 0.26 ± 0.05 V from that of the stack with no layer, for an unknown cause. So the zero of these shifts is unsure by about that much, and those from the blank were mostly more negative than the measured ones. This layer's mean shift is negative from the blank and positive from the stack with no layer, so the calculation doesn't show which way it moves a threshold.", "threshold_shift_of_all_cells_V": {"mean": -0.144, "standard_error": 0.078, "cells": 119, "mean_from_the_stack_with_no_layer": 0.134}, "r2SCAN": {"vacuum_step_hafnia_less_silica_eV": 0.07, "slab_gap_eV": 1.248, "highest_filled_state_shares": {"O": 0.95, "Si": 0.0, "Hf": 0.05, "V": 0.0, "Sn": 0.0}, "lowest_empty_state_shares": {"O": 0.28, "Si": 0.02, "Hf": 0.01, "V": 0.7, "Sn": 0.0}, "threshold_shift_V": -1.409, "largest_force_left_eV_per_angstrom": 0.108, "dopants": {"Sn": {"effective_coordination_number": 4.89, "oxygen_bond_angstrom": 2.024, "share_of_its_oxygens_on_Si": 0.0, "share_of_its_oxygens_on_Hf": 1.0}, "V": {"effective_coordination_number": 3.78, "oxygen_bond_angstrom": 1.709, "share_of_its_oxygens_on_Si": 0.32, "share_of_its_oxygens_on_Hf": 0.59}}, "Si_O_Si_bridges": 43, "oxygens_on_one_Si": 10, "O_O_bonds": 0}, "structure_from_the_learned_potentials": {"cell_angstrom": [10.5, 10.5, 30.0], "elements": "O Si O O O O Si O O O Si O O O Si O O Si O Si O Si O O O Si O Si Si O Si Si O O O O Si O O O O O Si O O O O O Si Si Si Si O O O O O O O O Si O O Si Si Si O O Si O Si O Hf O O O Hf Hf Hf O O O Hf Hf O O O Hf Hf O O Hf O O O O Hf O O Hf Hf Hf O O O O O O Hf O Hf O O O O O Hf O Hf Hf O Hf O Hf O O O O O O Hf O Hf O O O O O Hf Hf O O O O O V O O O O O V Sn O O O V O O O O O V O O O Sn O V V O", "tags": "101011110110010110111010100010111101110000100001001010100100000101101100222222211122122112121111122112221122211121212121212121212211221212111211111111111111111111111111111", "positions_angstrom": [[4.311, 2.721, 18.132], [9.276, 6.598, 8.726], [1.324, 10.261, 10.295], [2.996, 5.014, 5.009], [7.992, 3.5, 10.066], [6.269, 9.34, 10.652], [8.757, 4.682, 10.87], [7.053, 4.331, 14.725], [1.563, 6.036, 6.74], [8.645, 6.144, 10.169], [10.398, 0.279, 10.857], [9.256, 2.443, 7.294], [2.486, 1.594, 8.734], [5.14, 9.324, 13.053], [8.118, 1.306, 7.183], [7.553, 1.066, 11.162], [3.055, 5.205, 11.159], [5.619, 5.34, 8.28], [3.764, 10.381, 11.128], [2.788, 0.269, 9.802], [7.793, 9.304, 12.716], [3.418, 9.474, 7.263], [6.35, 2.604, 12.897], [8.483, 7.932, 8.208], [0.573, 1.846, 14.785], [4.455, 5.193, 5.712], [5.246, 6.572, 5.35], [1.819, 4.564, 6.077], [10.01, 1.039, 13.928], [4.248, 5.209, 7.37], [2.309, 5.509, 14.228], [0.485, 3.052, 10.085], [10.299, 4.265, 10.906], [8.274, 4.658, 12.417], [0.328, 7.123, 8.673], [4.425, 7.547, 11.292], [7.682, 9.953, 11.203], [1.816, 2.825, 10.954], [0.644, 3.569, 8.581], [4.739, 2.2, 7.426], [10.146, 8.079, 6.298], [4.772, 8.794, 6.687], [4.816, 9.148, 11.425], [6.522, 4.073, 7.761], [7.016, 1.912, 6.149], [3.622, 9.763, 8.866], [6.17, 6.789, 7.808], [3.835, 2.922, 12.349], [5.922, 2.996, 6.67], [5.887, 7.631, 6.435], [7.138, 2.117, 9.986], [8.675, 8.676, 6.782], [10.121, 1.68, 10.084], [8.685, 10.321, 6.831], [10.463, 0.597, 12.444], [0.257, 4.085, 5.974], [2.465, 3.141, 6.598], [5.497, 4.909, 12.048], [2.119, 8.528, 7.116], [7.323, 1.287, 8.597], [10.026, 3.853, 7.427], [3.101, 0.407, 6.53], [5.366, 3.873, 5.41], [4.516, 5.918, 11.166], [0.922, 7.451, 7.179], [5.306, 3.286, 11.861], [5.631, 2.629, 10.398], [9.201, 5.213, 7.827], [2.566, 3.852, 11.954], [5.241, 5.545, 9.779], [3.167, 1.871, 7.278], [7.318, 8.254, 5.944], [9.727, 2.579, 23.461], [8.372, 9.582, 24.922], [3.121, 6.078, 24.932], [8.372, 6.078, 24.923], [9.74, 6.077, 23.454], [7.07, 4.326, 24.561], [9.739, 9.58, 23.453], [7.362, 8.954, 20.508], [6.781, 2.446, 17.018], [9.748, 9.87, 21.375], [1.825, 7.828, 24.562], [7.077, 7.829, 24.553], [10.186, 4.445, 15.833], [8.313, 0.842, 22.971], [5.922, 2.581, 24.99], [9.167, 2.101, 19.371], [10.402, 5.936, 19.639], [3.063, 4.321, 22.98], [0.441, 7.947, 19.846], [1.817, 0.83, 24.569], [5.374, 1.023, 19.749], [5.132, 9.659, 21.466], [8.886, 7.108, 18.698], [8.004, 0.481, 19.361], [5.375, 5.748, 15.202], [0.669, 2.579, 24.991], [5.592, 4.326, 23.177], [6.831, 0.437, 21.007], [3.203, 4.695, 20.779], [4.487, 6.079, 23.459], [0.344, 4.326, 23.178], [5.932, 6.084, 24.981], [9.619, 10.181, 14.722], [9.064, 4.271, 19.37], [3.076, 7.831, 22.977], [5.591, 0.833, 23.177], [4.475, 2.58, 23.468], [2.417, 3.393, 19.539], [0.918, 0.687, 21.008], [9.069, 9.571, 17.414], [5.933, 9.577, 24.983], [2.723, 0.845, 19.915], [5.602, 7.83, 23.165], [6.874, 6.222, 20.604], [7.07, 0.832, 24.56], [7.558, 2.457, 20.836], [4.487, 9.58, 23.461], [2.116, 7.885, 21.024], [3.113, 2.582, 24.95], [5.567, 7.886, 20.688], [8.314, 4.32, 22.972], [7.826, 4.478, 20.962], [0.68, 6.082, 24.985], [1.78, 9.598, 21.736], [3.121, 9.582, 24.933], [3.685, 5.55, 18.786], [0.343, 0.833, 23.178], [3.062, 0.842, 22.982], [2.788, 4.112, 17.587], [9.412, 2.251, 17.292], [1.819, 4.326, 24.568], [8.364, 2.581, 24.94], [9.423, 5.781, 21.386], [0.354, 7.829, 23.168], [1.969, 7.673, 17.105], [8.327, 7.831, 22.968], [9.207, 9.215, 19.567], [0.689, 6.422, 16.265], [1.586, 5.842, 20.915], [0.679, 9.576, 24.984], [2.262, 5.066, 15.814], [3.851, 5.793, 13.865], [4.294, 2.888, 21.243], [6.576, 8.707, 13.826], [4.57, 4.219, 16.296], [4.344, 6.283, 21.378], [1.501, 2.658, 17.076], [1.756, 4.305, 13.257], [6.524, 7.067, 13.867], [8.863, 9.113, 15.87], [7.115, 6.222, 18.544], [1.242, 6.698, 14.327], [9.176, 9.719, 10.563], [6.425, 4.253, 19.105], [0.072, 2.852, 16.227], [3.562, 8.266, 19.716], [0.01, 0.499, 19.255], [7.097, 9.208, 15.396], [4.698, 7.256, 16.171], [8.749, 2.105, 13.923], [3.957, 1.937, 19.76], [5.725, 7.653, 18.639], [10.207, 2.357, 21.19], [0.978, 5.319, 18.046], [3.756, 7.396, 17.9], [6.703, 5.344, 16.856], [5.875, 3.624, 17.535], [7.705, 3.449, 13.548], [9.463, 7.561, 15.764]]}, "structure_after_r2SCAN": {"cell_angstrom": [10.5, 10.5, 30.0], "elements": "O Si O O O O Si O O O Si O O O Si O O Si O Si O Si O O O Si O Si Si O Si Si O O O O Si O O O O O Si O O O O O Si Si Si Si O O O O O O O O Si O O Si Si Si O O Si O Si O Hf O O O Hf Hf Hf O O O Hf Hf O O O Hf Hf O O Hf O O O O Hf O O Hf Hf Hf O O O O O O Hf O Hf O O O O O Hf O Hf Hf O Hf O Hf O O O O O O Hf O Hf O O O O O Hf Hf O O O O O V O O O O O V Sn O O O V O O O O O V O O O Sn O V V O", "tags": "101011110110010110111010100010111101110000100001001010100100000101101100222222211122122112121111122112221122211121212121212121212211221212111211111111111111111111111111111", "positions_angstrom": [[4.534, 3.156, 18.478], [9.276, 6.598, 8.726], [1.555, 10.434, 10.593], [2.996, 5.014, 5.009], [8.109, 3.541, 10.026], [6.575, 9.419, 10.781], [8.798, 4.745, 10.876], [7.205, 4.55, 14.858], [1.563, 6.036, 6.74], [8.603, 6.19, 10.154], [10.636, 0.478, 11.15], [9.256, 2.443, 7.294], [2.486, 1.594, 8.734], [5.345, 9.517, 13.131], [8.118, 1.306, 7.183], [7.709, 1.201, 11.206], [3.17, 5.517, 11.356], [5.619, 5.34, 8.28], [4.082, 10.523, 11.059], [2.938, 0.328, 9.853], [7.988, 9.587, 12.939], [3.418, 9.474, 7.263], [6.445, 2.778, 13.0], [8.483, 7.932, 8.208], [0.66, 2.257, 15.04], [4.455, 5.193, 5.712], [5.246, 6.572, 5.35], [1.819, 4.564, 6.077], [10.18, 1.338, 14.195], [4.248, 5.209, 7.37], [2.559, 5.749, 14.469], [0.61, 3.232, 10.151], [10.372, 4.468, 10.881], [8.35, 4.714, 12.43], [0.328, 7.123, 8.673], [4.691, 7.71, 11.313], [7.925, 10.109, 11.382], [1.972, 3.183, 10.992], [0.644, 3.569, 8.581], [4.739, 2.2, 7.426], [10.146, 8.079, 6.298], [4.772, 8.794, 6.687], [5.09, 9.296, 11.503], [6.522, 4.073, 7.761], [7.016, 1.912, 6.149], [3.622, 9.763, 8.866], [6.17, 6.789, 7.808], [3.956, 3.155, 12.408], [5.922, 2.996, 6.67], [5.887, 7.631, 6.435], [7.223, 2.172, 9.999], [8.675, 8.676, 6.782], [10.326, 1.827, 10.31], [8.685, 10.321, 6.831], [10.687, 0.87, 12.722], [0.257, 4.085, 5.974], [2.465, 3.141, 6.598], [5.672, 5.075, 12.04], [2.119, 8.528, 7.116], [7.323, 1.287, 8.597], [10.026, 3.853, 7.427], [3.101, 0.407, 6.53], [5.366, 3.873, 5.41], [4.675, 6.086, 11.201], [0.922, 7.451, 7.179], [5.439, 3.449, 11.92], [5.749, 2.724, 10.474], [9.201, 5.213, 7.827], [2.698, 4.134, 12.095], [5.195, 5.567, 9.762], [3.167, 1.871, 7.278], [7.318, 8.254, 5.944], [9.967, 3.085, 23.796], [8.612, 10.089, 25.257], [3.362, 6.584, 25.266], [8.612, 6.584, 25.258], [9.98, 6.584, 23.789], [7.311, 4.832, 24.896], [9.98, 10.086, 23.788], [7.601, 9.429, 20.801], [6.971, 2.842, 17.306], [9.973, 10.371, 21.697], [2.065, 8.334, 24.896], [7.317, 8.335, 24.888], [10.4, 4.847, 16.143], [8.554, 1.349, 23.306], [6.162, 3.087, 25.324], [9.406, 2.591, 19.713], [10.654, 6.424, 19.952], [3.304, 4.827, 23.315], [0.68, 8.434, 20.16], [2.058, 1.337, 24.904], [5.636, 1.523, 20.119], [5.38, 10.132, 21.791], [9.107, 7.563, 19.017], [8.244, 0.979, 19.709], [5.622, 6.1, 15.51], [0.91, 3.085, 25.326], [5.833, 4.832, 23.512], [7.096, 0.924, 21.368], [3.446, 5.186, 21.118], [4.728, 6.585, 23.794], [0.584, 4.832, 23.513], [6.172, 6.59, 25.316], [9.832, 10.486, 15.017], [9.312, 4.759, 19.686], [3.316, 8.337, 23.312], [5.832, 1.339, 23.512], [4.716, 3.086, 23.803], [2.639, 3.875, 19.886], [1.153, 1.185, 21.345], [9.182, 10.002, 17.694], [6.173, 10.083, 25.318], [2.966, 1.327, 20.258], [5.843, 8.336, 23.5], [7.081, 6.66, 20.903], [7.311, 1.338, 24.895], [7.799, 2.956, 21.189], [4.727, 10.086, 23.796], [2.374, 8.382, 21.347], [3.354, 3.088, 25.284], [5.826, 8.375, 20.982], [8.555, 4.826, 23.307], [8.093, 4.973, 21.304], [0.921, 6.588, 25.32], [2.015, 10.087, 22.045], [3.361, 10.088, 25.268], [3.935, 5.989, 19.06], [0.584, 1.339, 23.513], [3.303, 1.348, 23.317], [2.99, 4.533, 17.924], [9.612, 2.698, 17.617], [2.059, 4.832, 24.902], [8.604, 3.087, 25.275], [9.678, 6.278, 21.699], [0.594, 8.336, 23.503], [2.252, 8.062, 17.31], [8.567, 8.337, 23.302], [9.451, 9.702, 19.894], [0.969, 6.798, 16.5], [1.837, 6.341, 21.205], [0.92, 10.082, 25.319], [2.482, 5.351, 16.066], [4.117, 5.99, 14.128], [4.539, 3.39, 21.58], [6.766, 8.98, 14.035], [4.811, 4.617, 16.613], [4.563, 6.795, 21.694], [1.711, 3.06, 17.373], [1.978, 4.556, 13.464], [6.779, 7.344, 14.072], [9.026, 9.462, 16.174], [7.361, 6.633, 18.83], [1.514, 6.968, 14.547], [9.448, 9.884, 10.838], [6.693, 4.688, 19.367], [0.272, 3.254, 16.534], [3.796, 8.734, 19.984], [0.254, 0.99, 19.578], [7.276, 9.532, 15.594], [4.923, 7.627, 16.417], [8.83, 2.281, 14.067], [4.206, 2.408, 20.121], [5.975, 8.077, 18.909], [10.449, 2.86, 21.52], [1.223, 5.776, 18.324], [4.012, 7.827, 18.183], [6.986, 5.766, 17.1], [6.082, 4.024, 17.844], [7.792, 3.62, 13.679], [9.7, 7.94, 16.11]]}, "run_times": ["melt and quench of 2 cells with the learned potential PET-MAD, 64 runs (171 atoms): 2,137 to 6,844 s each on 4 vCPUs (AMD EPYC, Intel Xeon).", "r²SCAN relaxation, 128 runs (171 atoms): 112 to 1,856 s each on 16 vCPUs (AMD EPYC, Intel Xeon).", "HSE06 single point, 4 runs (171 atoms): 634 to 1,281 s each on 16 vCPUs (AMD EPYC, Intel Xeon)."]}